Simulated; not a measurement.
{"formula": "HfSnGe2O7", "space_group": "C2", "property": "Bader charges", "method": {"name": "r²SCAN, with Bader's analysis of the density", "program": "our DFT code", "known_error": "In our tests on over 100 crystals, our DFT code's and VASP's mean charges of an element differed by 0.01 e in the median, and by about 0.3 e at most, in perchlorates, where our DFT code's match a calculation with all the electrons."}, "notes": ["A Bader charge is not an oxidation state: in a salt it's usually smaller, and in an alloy it also counts how the atoms share the space.", "Our own script averages the atoms' charges, and gives any maximum of the density on a bond between two like atoms of a non-metal or metalloid to those atoms.", "The values leave out spin–orbit coupling.", "The remaining notes are on the crystal's structure and ground state.", "The gap in r²SCAN is typically 20 to 30% too narrow, by our tests."], "values": {"mean_charges_e": {"Hf": 2.76, "Sn": 1.53, "Ge": 2.51, "O": -1.33}, "mean_basin_volumes_Å3": {"Hf": 10.3, "Sn": 19.5, "Ge": 7.7, "O": 14.8}}, "structure": {"cell": {"a": 7.192, "b": 8.66, "c": 4.863, "beta": 100.42}, "sites": [["Hf", "2a", 0, 0, 0], ["Sn", "2a", 0, 0.4011, 0], ["Ge", "4c", 0.2193, 0.6819, 0.4315], ["O", "2b", 0, 0.6144, 0.5], ["O", "4c", 0.1253, 0.1972, 0.2472], ["O", "4c", 0.1869, 0.8484, 0.2246], ["O", "4c", 0.1981, 0.0314, 0.7528]], "relaxed_in": "r²SCAN", "starting_structure": "a calculated one from the Open Quantum Materials Database"}, "ground_state": {"method": "r²SCAN", "program": "our DFT code", "energy_above_hull_meV_per_atom": 90, "magnetic_order": "none"}, "run_times": {"this_property": ["Our DFT code, r²SCAN single point with Bader charges (11 atoms, 288 k-points): 31 s on 4 vCPUs (AMD EPYC)."]}}